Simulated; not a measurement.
{"formula": "SrGeO3", "space_group": "P-1", "property": "point defect", "of": {"defect": "Sr vacancy", "site": ["Sr", "2i", 0.4237, 0.8425, 0.9858]}, "method": {"name": "r²SCAN supercell at one k-point, searched from several starting structures in PBEsol, corrected for its size, and set against HSE06's band edges", "program": "VASP 6.6.1, with our DFT code for the band edges and the permittivity, and pydefect 0.10.1 for the correction"}, "notes": ["Only the nearest neighbours are listed, so longer bonds may be left out.", "The remaining notes are on the crystal's structure and ground state.", "The gap in r²SCAN is typically 20 to 30% too narrow, by our tests."], "caution": "Some of these results are doubtful; see the notes after them.", "values": {"stable_charges": null, "transition_levels": null, "formation_energy_with_fermi_level_at_valence_band_top_eV": null, "formation_energy_with_fermi_level_in_mid_gap_eV": null}, "structure": {"cell": {"a": 8.664, "b": 9.956, "c": 11.178, "alpha": 73.93, "beta": 89.95, "gamma": 77.87}, "sites": [["Sr", "2i", 0.0681, 0.1484, 0.1562], ["Sr", "2i", 0.1011, 0.1488, 0.5155], ["Sr", "2i", 0.2483, 0.4979, 0.0105], ["Sr", "2i", 0.2486, 0.5023, 0.5087], ["Sr", "2i", 0.4153, 0.8501, 0.3371], ["Sr", "2i", 0.4237, 0.8425, 0.9858], ["Ge", "2i", 0.0032, 0.4952, 0.7507], ["Ge", "2i", 0.1056, 0.7909, 0.2165], ["Ge", "2i", 0.2406, 0.2034, 0.861], ["Ge", "2i", 0.2546, 0.7949, 0.7108], ["Ge", "2i", 0.4, 0.2037, 0.359], ["Ge", "2i", 0.4972, 0.5068, 0.7487], ["O", "2i", 0.0037, 0.5866, 0.86], ["O", "2i", 0.0426, 0.4141, 0.4035], ["O", "2i", 0.0774, 0.8963, 0.635], ["O", "2i", 0.0903, 0.1094, 0.8434], ["O", "2i", 0.1234, 0.6265, 0.178], ["O", "2i", 0.1308, 0.7631, 0.3757], ["O", "2i", 0.1849, 0.3684, 0.7403], ["O", "2i", 0.2308, 0.8965, 0.1409], ["O", "2i", 0.2436, 0.76, 0.8708], ["O", "2i", 0.2507, 0.2393, 0.0035], ["O", "2i", 0.2732, 0.1024, 0.3294], ["O", "2i", 0.3148, 0.6288, 0.6745], ["O", "2i", 0.3675, 0.2398, 0.5009], ["O", "2i", 0.3836, 0.3672, 0.2382], ["O", "2i", 0.4015, 0.8937, 0.6467], ["O", "2i", 0.42, 0.0971, 0.8444], ["O", "2i", 0.4539, 0.5865, 0.3588], ["O", "2i", 0.4949, 0.4154, 0.903]], "relaxed_in": "r²SCAN", "starting_structure": "a measured one from the Crystallography Open Database"}, "ground_state": {"method": "r²SCAN", "program": "our DFT code", "energy_above_hull_meV_per_atom": 0, "magnetic_order": "none"}, "notes_on_the_results": {"notes": ["Charges from +4 to −2 were calculated, in a supercell of 120 atoms whose images lie 11.7 Å apart. There, at one mean-value k-point, away from Γ, VASP relaxed 57 defect structures with PBEsol, and then, with r²SCAN, the best at each charge that the defect held. A relaxation stops, often at its first step in the second functional, once it is predicted to gain under 4 meV more in the first or 8 meV in the second, and that gain is counted. One that runs out of steps may have up to 50 meV left. The size correction (after Kumagai and Oba) uses a static permittivity of 8.2 to 10.4 by axis. Of three sites it is on the one that is lowest at a charge of −2, by 0.25 and 0.34 eV in PBEsol. Its other charges were started only there, and on another site its levels may differ. Of the six sites that Sr has, only three were calculated.", "The band edges are HSE06's, by our DFT code, 5.2 eV apart. Aligned by the mean electrostatic potential, HSE06's valence-band top lies 0.80 eV below r²SCAN's, and its conduction-band bottom 0.31 eV above r²SCAN's, whose gap is 4.14 eV with the supercell's settings. Unless it is said below, a deep level stays put while those edges move, so its depth changes by that edge's shift.", "The defect's levels aren't settled, since at a charge of 0 a run didn't finish or didn't settle.", "The study goes on without counting those runs of the defect, so none of the numbers below is settled. As the Fermi level rises through the gap, the defect's charge goes from +2 to −1, then −2. (+2/−1) isn't settled: at a charge of 0, a state that holds its hole may be missing. The charge of +2 may not be stable at all, since the state at a charge of 0 may lie lower. (−1/−2) lies 2.31 eV above the valence-band top and 2.94 eV below the conduction-band bottom: its hole traps itself on a single O (one with 1 Ge and 2 Sr neighbours). That comes from the closed shell's own orbital, counted from the band edge, which avoids the self-interaction that spreads such a carrier. This level moves with that edge, so HSE06's shift is no part of its depth.", "At a charge of −2, its 6 nearest O (at first 2.43 to 2.76 Å away) move by 0.1 to 0.4 Å outwards. At a charge of +2, one O atom nearby moves 3.0 Å, into the empty site, and then has 2 O at 1.45 to 1.49 Å, while one other O atom moves 1.6 Å towards the site. At a charge of −1 the defect has the trapped hole. 80% of its orbital is on one O, with 10% on another O nearby. The first O's bond to Ge, of 1.72 Å, lengthens by 0.09 Å, and its 2 bonds to Sr, of 2.48 to 2.54 Å, lengthen by between 0.12 and 0.16 Å. Farther out, one O at 2.94 Å moves most, by 0.30 Å inwards.", "Formation energy, not settled: 2.68 eV with the Fermi level in mid-gap (2.14 eV at the valence-band top and −2.56 eV at the conduction-band bottom), under the conditions of growth that favour the defect most, with a chemical potential, counted from the element at 0 K, of −6.02 eV for Sr, in equilibrium with O₂ gas at 1000 K and 1 bar and solid SrGe₄O₉ from the Materials Project. Under the conditions that favour it least, it costs 2.41 eV more. Where the energy is below zero, the defect would form until it had moved the Fermi level.", "At a charge of −1 the defect can capture an electron from the conduction-band bottom, which frees 2.94 eV. Its luminescence isn't settled, since its levels aren't, so these numbers are only for information. The atoms then move, by 3.9 amu^½ Å in mass-weighted distance, and give 1.26 eV to phonons, so the emission peaks at 1.68 eV. Of that relaxation, 0.31 eV is the correction for the cell's size, mostly for the ions' polarisation beyond it. The motion and its forces are only those within the cell. By the forces that set off that motion, the phonons' mean energy is 57 meV, and so the Huang–Rhys factor is 22. That makes the band 0.63 eV wide at half its height in the cold, and 0.70 eV at 300 K. The two states' parabolas cross 0.56 eV up, which is the classical barrier to capture without light. Any error in HSE06's gap passes into these energies.", "At a charge of +4, +3, +2 and 0 at least one starting structure didn't settle, or rearranged the whole cell, and is left out. At a charge of 0 or above, the vacancy's holes can bond the anions around it in many ways. So further starting structures brought those anions together, or moved one towards the empty site. The most promising new structures, if any, were also relaxed in r²SCAN, and count where it finds them clearly lower. A still lower one isn't ruled out.", "These further numbers aren't settled. A state at a charge of 0 isn't counted, since this method can't put a further, loosely held hole on the same footing as the trapped first one. If it is counted, then by r²SCAN's own states, at +3, +2, +1, 0, −1 and −2, without the trapped one, the metastable (0/−1) lies 1.30 eV above the valence-band top, and (+2/−1) lies 1.39 eV above the valence-band top."], "on_the_method": {"known_error": "This sort of defect wasn't checked systematically, but donors' levels deeper than 0.1 eV were 0.4 eV from measured ones on average, and anion vacancies' 0.6 eV; formation energies were 0.5 eV off for Schottky and Frenkel pairs, nearly all in halides, and a like calculation of neutral oxygen vacancies was 0.8 eV off."}}, "run_times": {"this_property": ["Our DFT code, r²SCAN single point (60 atoms, 12 k-points): 23 s on 4 vCPUs (Intel Xeon 6975P-C).", "Our DFT code, HSE06 single point with band energies (60 atoms, 8 k-points, bands at 1 k-point): 7.6 min on 32 vCPUs (Intel Xeon).", "Our DFT code, r²SCAN single point with band energies (60 atoms, 24 k-points, bands at 4 k-points): 90 s on 4 vCPUs (Intel Xeon 6975P-C).", "Our DFT code, r²SCAN DFPT Γ-point phonons, permittivity and Born charges with their ground state (60 atoms, 12 k-points, further k-points of its own for the field's response): 6.8 min on 16 vCPUs (AMD EPYC).", "pydefect, finite-size charge corrections, 59 runs: 2 to 6 s each on 4 vCPUs, summing to 2.7 min.", "Its runs, timed or not, include those on the perfect crystal, and any on an element, but not those behind its hull of competing phases."]}}